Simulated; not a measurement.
{"formula": "Ba3SiO", "space_group": "Pnma", "property": "band gap under pressure", "method": {"name": "r²SCAN+rVV10, from cells of slightly less and more volume with the shape and atoms relaxed, at 0 K", "program": "our DFT code", "known_error": "In our tests of r²SCAN on nine mostly stiff crystals without moments, the gap's dE/d ln V was on average 1.0 eV from the measured one and its dE/dP 7 meV per GPa, though a soft crystal's error per GPa can be many times that."}, "caution": "Some of these results are doubtful; see the notes after them.", "structure": {"cell": {"a": 7.575, "b": 10.687, "c": 7.505}, "sites": [["Ba", "4c", 0.0147, 0.25, 0.0728], ["Ba", "8d", 0.2161, 0.0379, 0.7154], ["Si", "4c", 0.4698, 0.25, 0.9905], ["O", "4a", 0, 0, 0]], "relaxed_in": "r²SCAN+rVV10", "starting_structure": "a calculated one from the Materials Project"}, "values": {"gap_slope_with_pressure_meV_per_GPa": -36.8, "gap_slope_with_log_volume_eV": 1.57, "least_direct_gap_slope_with_log_volume_eV": null, "hydrostatic_bulk_modulus_GPa": 42.7}, "ground_state": {"method": "r²SCAN+rVV10", "program": "our DFT code", "energy_above_hull_meV_per_atom": 0, "band_gap_eV": 0.42, "magnetic_order": "none"}, "notes_on_the_results": {"notes": ["With 2% less and more volume (steps of 0.02 in ln V), and the shape and atoms relaxed, the pressure changes by +0.89 and −0.82 GPa, which is a bulk modulus of 42.7 GPa. Each 1% of volume changes a by 0.38%, b by 0.34% and c by 0.28%.", "The r²SCAN+rVV10 gap changes by −35 meV when squeezed and by +28 meV when stretched, so dE/d ln V is 1.57 eV and dE/dP is −36.8 meV per GPa.", "The least direct gap changes by −37 meV when squeezed and by +26 meV when stretched. Those make no single slope. The squeezed side alone gives a dE/d ln V of 1.87 eV and the stretched side 1.30, and neither counts as a result.", "The remaining notes are on the crystal's structure and ground state.", "Only estimates put some other structures of this formula higher, so one may still be lower. They rest on stored DFT results in our DFT code's r²SCAN and VASP's r²SCAN, shifted by a fit to the scale of our DFT code's r²SCAN+rVV10. Only the shift depends on structures that a learned potential relaxed.", "In r²SCAN+rVV10, a gap as narrow as this crystal's is often half the real one, or less."]}, "run_times": {"this_property": ["Our DFT code, r²SCAN+rVV10 relaxation in a fixed cell, 6 runs (20 atoms, 72 k-points): from 17 s (1 step) to 82 s (5 steps) on 16 vCPUs, summing to 5.2 min.", "Our DFT code, r²SCAN+rVV10 single point with band energies, 3 runs (20 atoms, 36 k-points, bands at 34 k-points): 13 to 14 s each on 16 vCPUs (AMD EPYC), summing to 41 s.", "Together these used 93 vCPU-minutes."]}}